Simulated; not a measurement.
{"formula": "ScMn2Ge2", "space_group": "I4/mmm", "property": "altermagnetism and spin splitting", "method": {"name": "r²SCAN", "program": "dft", "known_error": "Its classing of a given order agreed with a second analysis for all 137 antiferromagnets in our tests, so it is as sure as the calculated order and structure."}, "notes": ["In the calculated order, spins are opposed in half of the Mn–Mn pairs at 2.76 Å and in half at 3.90 Å. The real crystal's pattern can be another.", "The remaining notes are on the crystal's structure and ground state.", "r²SCAN can give a metal moments that are too large, or that the real one lacks, and can choose the wrong order.", "r²SCAN's large moments on Mn made several metals' volumes over 5% too large in our tests."], "caution": "The crystal's structure or ground state is in some doubt; see the notes after the results.", "structure": {"cell": {"a": 3.897, "c": 10.931}, "sites": [["Sc", "2a", 0, 0, 0], ["Mn", "4d", 0, 0.5, 0.25], ["Ge", "4e", 0, 0, 0.3897]], "relaxed_in": "r²SCAN", "starting_structure": "a calculated one from the Alexandria database"}, "values": {"is_altermagnet": false, "largest_spin_moment_within_a_sphere_μB": 3.29}, "ground_state": {"method": "r²SCAN", "program": "dft", "energy_above_hull_meV_per_atom": 40, "magnetic_order": "antiferromagnetic"}, "notes_on_the_results": {"notes": ["It isn't an altermagnet, since a translation takes one spin's atoms to the other's, which makes the two spins' bands the same at every k-point. None of the orders that were searched is one.", "The remaining notes are on the crystal's structure and ground state.", "In its magnetic order, a distortion strains the crystal by up to 0.9% and shifts atoms by up to 0.03 Å, which is averaged out in the structure that is given."]}}